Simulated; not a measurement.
{"material": "amorphous SiO₂/largely crystalline HfO₂ with an oxide layer of 50% Ce and 50% Ga", "family": "dipole layers between amorphous silica and largely crystalline hafnia", "design": {"dopant": "Ce", "codopant": "Ga", "share": 50}, "added_cations_1e14_per_cm2": {"Ce": 3.63, "Ga": 3.63}, "method": "Learned potentials made this structure. NEP89 quenched the two films, and PET-MAD relaxed them, and then, with every mass set to 25 u, melted the middle of the stack at 5000 K, held it at 3200 K for 4.5 ps, cooled it to 1400 K in 9 ps and then to 100 K, and relaxed it. r²SCAN at 500 eV (PAW, Γ point, dipole correction) then relaxed it for up to 12 steps, towards 0.12 eV/Å. Atoms tagged 0 stayed where the potentials put them, and those tagged 2 moved as one body. The undoped stacks' and crystalline oxides' values were calculated beforehand in the DFT code, with the same PAW files. A threshold shift is the vacuum step of a blank, which is the same stack with a layer of HfO₂, less this stack's.", "check_against_measurements": "This method missed its check: for six elements, differences between mean shifts were 0.32 V off, where 0.25 was allowed and predicting no change gives 0.44. That supports a large change's direction, and not its size. The other quantities are unchecked. No measured shift was compared for Ce. No measured shift was compared for Ga.", "limits": "There is no silicon channel, gate metal or fixed charge, and the layer was put at the interface by hand. The potentials have no explicit long-range electrostatics. PET-MAD's energies favour large dipoles more than r²SCAN's do, so it probably exaggerates differences between layers. The slab's free faces can set its gap. The melt's height is fixed by an assumed volume for each oxide, which the added thickness mostly repeats.", "note": "This is one small glass. Its step scatters from glass to glass by 0.6 to 1.2 V, depending on the layer, so only the mean of many is a prediction. A state's shares are as the DFT code divides it among the atoms, and another division would give other shares.", "zero_of_the_shifts": "The blank only adds HfO₂ to HfO₂, which should shift nothing, yet its vacuum step lies 0.26 ± 0.05 V from that of the stack with no layer, for an unknown cause. So the zero of these shifts is unsure by about that much, and those from the blank were mostly more negative than the measured ones. This layer's mean shift is negative from the blank and positive from the stack with no layer, so the calculation doesn't show which way it moves a threshold.", "threshold_shift_of_all_cells_V": {"mean": -0.253, "standard_error": 0.059, "cells": 126, "mean_from_the_stack_with_no_layer": 0.024}, "r2SCAN": {"vacuum_step_hafnia_less_silica_eV": -1.726, "slab_gap_eV": 1.651, "highest_filled_state_shares": {"O": 0.95, "Si": 0.0, "Hf": 0.04, "Ce": 0.0, "Ga": 0.0}, "lowest_empty_state_shares": {"O": 0.04, "Si": 0.0, "Hf": 0.0, "Ce": 0.96, "Ga": 0.0}, "threshold_shift_V": -0.135, "largest_force_left_eV_per_angstrom": 0.074, "dopants": {"Ce": {"effective_coordination_number": 4.64, "oxygen_bond_angstrom": 2.215, "share_of_its_oxygens_on_Si": 0.29, "share_of_its_oxygens_on_Hf": 0.47}, "Ga": {"effective_coordination_number": 4.39, "oxygen_bond_angstrom": 1.874, "share_of_its_oxygens_on_Si": 0.07, "share_of_its_oxygens_on_Hf": 0.73}}, "Si_O_Si_bridges": 42, "oxygens_on_one_Si": 12, "O_O_bonds": 0}, "structure_from_the_learned_potentials": {"cell_angstrom": [10.5, 10.5, 29.0], "elements": "O O O O Si O Si O O O O O Si O O Si Si Si O Si Si O O O Si O Si O O Si O O O Si O O O O O Si Si O O Si O O O O O Si Si O O O O O O Si Si O Si O O O Si Si O O Si O O Si O Hf Hf O O O O O O O O O O O O Hf O O Hf Hf O O O Hf Hf O O Hf O Hf Hf O Hf Hf Hf Hf O O Hf O Hf O O O O O O O O O O Hf O O O O Hf Hf Hf Hf O O O O Hf O Hf O O Hf O O O O Ce O Ga O O Ce O O Ga Ga Ga Ce O O O O Ce O O O", "tags": "0100111100100001010001101111000100100000111011001000101111110001101011012121122222111221122212221112111211211122221211112111212221121222222121111111111111111111111111", "positions_angstrom": [[7.958, 3.794, 7.573], [6.297, 8.583, 9.913], [5.118, 6.359, 5.273], [9.864, 5.05, 6.022], [2.853, 9.801, 9.436], [0.689, 2.83, 9.59], [2.716, 4.95, 10.786], [6.364, 10.103, 12.097], [9.252, 0.925, 7.724], [0.346, 1.408, 5.591], [3.906, 5.14, 11.862], [6.62, 9.999, 7.587], [1.799, 3.466, 8.535], [5.679, 4.941, 7.361], [5.818, 0.955, 5.414], [8.802, 5.988, 14.483], [1.825, 1.175, 6.269], [6.106, 8.581, 11.516], [1.164, 7.209, 6.48], [4.845, 2.131, 5.964], [5.746, 4.946, 5.729], [6.42, 3.704, 9.619], [6.506, 2.247, 11.654], [1.703, 10.051, 6.274], [0.942, 1.367, 10.281], [4.706, 7.976, 11.931], [7.925, 6.287, 11.747], [8.752, 3.473, 11.183], [5.318, 7.782, 7.602], [0.31, 5.913, 7.054], [3.46, 8.271, 5.928], [5.202, 7.39, 14.444], [8.858, 8.914, 8.753], [5.643, 9.071, 8.536], [2.535, 9.007, 10.791], [2.117, 8.838, 8.353], [7.311, 4.863, 5.264], [4.976, 3.59, 5.212], [1.847, 2.175, 7.557], [2.095, 8.552, 6.754], [9.48, 7.504, 9.373], [0.193, 7.8, 10.424], [7.819, 0.542, 10.057], [9.296, 1.217, 6.094], [9.798, 4.906, 15.145], [3.015, 3.949, 9.509], [4.357, 10.012, 8.854], [9.771, 6.56, 8.079], [8.451, 6.598, 10.254], [6.4, 3.652, 8.045], [5.002, 7.804, 6.002], [8.697, 2.614, 5.518], [1.408, 4.497, 11.656], [8.28, 0.032, 5.545], [10.368, 0.226, 9.906], [8.58, 0.96, 12.625], [2.367, 6.412, 10.144], [9.016, 0.022, 9.06], [7.324, 0.851, 11.579], [9.398, 2.271, 14.742], [6.719, 10.214, 5.949], [3.318, 1.574, 5.691], [5.481, 2.404, 7.474], [0.891, 1.613, 11.869], [8.347, 1.154, 14.252], [8.514, 4.124, 6.076], [2.363, 0.803, 9.73], [6.064, 8.851, 5.325], [7.145, 3.63, 11.053], [6.828, 5.088, 11.736], [1.253, 4.799, 7.786], [1.708, 7.629, 11.01], [6.212, 2.402, 21.964], [8.878, 9.185, 19.631], [7.677, 2.4, 23.357], [7.803, 7.346, 19.32], [7.188, 2.047, 18.951], [0.959, 5.902, 21.967], [0.96, 9.407, 21.964], [0.962, 2.405, 21.974], [8.935, 9.415, 21.766], [3.724, 7.656, 23.723], [7.972, 4.444, 18.996], [5.867, 0.612, 16.634], [1.802, 4.516, 16.618], [6.53, 4.148, 23.786], [3.687, 9.416, 21.767], [0.744, 0.582, 18.346], [1.391, 7.558, 15.925], [3.722, 4.154, 23.734], [5.1, 7.65, 22.257], [7.682, 5.899, 23.356], [2.512, 4.155, 19.597], [1.285, 7.655, 23.776], [8.938, 2.403, 21.774], [5.094, 0.652, 22.256], [6.131, 3.835, 18.488], [4.75, 2.327, 18.235], [10.228, 5.982, 17.817], [10.344, 0.655, 22.259], [4.723, 0.565, 20.084], [5.689, 5.943, 15.803], [3.346, 9.49, 19.643], [6.535, 7.65, 23.782], [3.675, 5.734, 19.645], [3.789, 6.674, 13.11], [7.682, 9.404, 23.353], [3.259, 2.339, 19.601], [9.829, 0.675, 19.991], [2.087, 0.668, 20.033], [2.432, 5.902, 23.353], [6.209, 9.402, 21.967], [2.43, 2.404, 23.361], [8.969, 4.154, 23.73], [10.188, 4.156, 20.19], [1.278, 0.652, 23.785], [0.982, 0.318, 16.119], [5.257, 5.85, 18.075], [2.513, 6.862, 18.589], [6.446, 7.729, 16.605], [8.969, 0.652, 23.731], [10.203, 7.709, 20.172], [3.949, 5.296, 14.803], [9.337, 5.924, 19.515], [6.526, 0.652, 23.782], [2.069, 9.573, 18.098], [3.72, 0.655, 23.73], [1.281, 4.156, 23.788], [10.347, 7.655, 22.254], [9.013, 2.63, 19.558], [6.034, 7.941, 18.537], [10.346, 4.152, 22.262], [7.03, 9.715, 19.009], [8.936, 5.905, 21.77], [8.974, 7.656, 23.723], [3.689, 5.9, 21.77], [2.431, 9.407, 23.351], [3.687, 2.407, 21.775], [5.094, 4.149, 22.261], [4.612, 9.423, 18.082], [6.211, 5.898, 21.971], [0.119, 3.38, 16.044], [4.682, 7.693, 20.11], [8.465, 10.202, 14.972], [1.379, 3.151, 14.476], [10.052, 2.368, 17.827], [6.235, 9.343, 14.971], [4.252, 9.871, 14.833], [2.919, 3.849, 15.238], [1.956, 7.303, 12.594], [2.261, 1.846, 17.802], [3.257, 0.359, 16.387], [9.026, 7.498, 14.955], [6.782, 1.566, 14.368], [5.929, 0.68, 18.543], [1.437, 6.265, 17.236], [5.754, 2.252, 15.696], [10.392, 8.923, 15.821], [6.094, 3.902, 16.443], [7.28, 5.556, 14.764], [3.939, 2.329, 15.367], [9.078, 5.861, 12.84], [10.441, 3.35, 12.557], [5.056, 4.159, 20.156], [9.802, 9.562, 17.919], [7.266, 7.692, 12.252]]}, "structure_after_r2SCAN": {"cell_angstrom": [10.5, 10.5, 29.0], "elements": "O O O O Si O Si O O O O O Si O O Si Si Si O Si Si O O O Si O Si O O Si O O O Si O O O O O Si Si O O Si O O O O O Si Si O O O O O O Si Si O Si O O O Si Si O O Si O O Si O Hf Hf O O O O O O O O O O O O Hf O O Hf Hf O O O Hf Hf O O Hf O Hf Hf O Hf Hf Hf Hf O O Hf O Hf O O O O O O O O O O Hf O O O O Hf Hf Hf Hf O O O O Hf O Hf O O Hf O O O O Ce O Ga O O Ce O O Ga Ga Ga Ce O O O O Ce O O O", "tags": "0100111100100001010001101111000100100000111011001000101111110001101011012121122222111221122212221112111211211122221211112111212221121222222121111111111111111111111111", "positions_angstrom": [[7.958, 3.794, 7.573], [6.311, 8.592, 9.908], [5.118, 6.359, 5.273], [9.864, 5.05, 6.022], [2.852, 9.804, 9.435], [0.698, 2.83, 9.6], [2.749, 4.966, 10.75], [6.401, 10.113, 12.1], [9.252, 0.925, 7.724], [0.346, 1.408, 5.591], [3.963, 5.201, 11.793], [6.62, 9.999, 7.587], [1.799, 3.466, 8.535], [5.679, 4.941, 7.361], [5.818, 0.955, 5.414], [8.77, 6.002, 14.475], [1.825, 1.175, 6.269], [6.119, 8.601, 11.505], [1.164, 7.209, 6.48], [4.845, 2.131, 5.964], [5.746, 4.946, 5.729], [6.42, 3.715, 9.618], [6.521, 2.251, 11.636], [1.703, 10.051, 6.274], [0.955, 1.367, 10.291], [4.699, 8.049, 11.929], [7.918, 6.286, 11.733], [8.765, 3.487, 11.167], [5.318, 7.782, 7.602], [0.31, 5.913, 7.054], [3.46, 8.271, 5.928], [5.189, 7.436, 14.42], [8.858, 8.914, 8.753], [5.643, 9.071, 8.536], [2.517, 9.015, 10.789], [2.117, 8.838, 8.353], [7.311, 4.863, 5.264], [4.976, 3.59, 5.212], [1.847, 2.175, 7.557], [2.095, 8.552, 6.754], [9.47, 7.501, 9.365], [0.181, 7.793, 10.418], [7.841, 0.548, 10.053], [9.296, 1.217, 6.094], [9.771, 4.92, 15.123], [3.033, 3.948, 9.486], [4.357, 10.012, 8.854], [9.771, 6.56, 8.079], [8.445, 6.59, 10.242], [6.4, 3.652, 8.045], [5.002, 7.804, 6.002], [8.697, 2.614, 5.518], [1.483, 4.49, 11.663], [8.28, 0.032, 5.545], [10.388, 0.223, 9.9], [8.598, 0.978, 12.622], [2.363, 6.416, 10.099], [9.033, 0.019, 9.056], [7.348, 0.864, 11.567], [9.391, 2.305, 14.739], [6.719, 10.214, 5.949], [3.318, 1.574, 5.691], [5.481, 2.404, 7.474], [0.894, 1.617, 11.879], [8.33, 1.21, 14.237], [8.514, 4.124, 6.076], [2.375, 0.81, 9.735], [6.064, 8.851, 5.325], [7.159, 3.635, 11.04], [6.83, 5.08, 11.742], [1.253, 4.799, 7.786], [1.701, 7.625, 10.973], [6.005, 2.396, 21.898], [8.769, 9.19, 19.547], [7.47, 2.394, 23.291], [7.675, 7.352, 19.234], [6.999, 2.046, 18.914], [0.752, 5.896, 21.901], [0.752, 9.401, 21.898], [0.755, 2.4, 21.908], [8.728, 9.41, 21.7], [3.516, 7.65, 23.657], [7.783, 4.436, 18.963], [5.823, 0.649, 16.551], [1.777, 4.606, 16.566], [6.322, 4.142, 23.72], [3.479, 9.411, 21.702], [0.603, 0.622, 18.266], [1.271, 7.594, 15.882], [3.514, 4.148, 23.668], [4.892, 7.645, 22.191], [7.475, 5.893, 23.29], [2.337, 4.196, 19.512], [1.077, 7.649, 23.71], [8.73, 2.397, 21.709], [4.886, 0.647, 22.19], [5.963, 3.815, 18.438], [4.569, 2.28, 18.13], [10.137, 5.862, 17.784], [10.136, 0.649, 22.193], [4.566, 0.572, 20.033], [5.646, 5.974, 15.779], [3.205, 9.494, 19.557], [6.328, 7.644, 23.716], [3.511, 5.761, 19.575], [3.793, 6.7, 13.059], [7.475, 9.398, 23.287], [3.101, 2.388, 19.536], [9.676, 0.67, 19.926], [1.941, 0.694, 19.93], [2.224, 5.896, 23.287], [6.002, 9.396, 21.901], [2.223, 2.398, 23.295], [8.762, 4.148, 23.664], [10.002, 4.136, 20.136], [1.071, 0.646, 23.719], [0.894, 0.407, 16.043], [5.11, 5.866, 18.018], [2.356, 6.961, 18.582], [6.368, 7.766, 16.58], [8.762, 0.646, 23.665], [10.048, 7.688, 20.102], [3.926, 5.343, 14.745], [9.178, 5.901, 19.452], [6.319, 0.647, 23.716], [2.009, 9.677, 17.96], [3.513, 0.649, 23.664], [1.074, 4.15, 23.722], [10.14, 7.649, 22.188], [8.831, 2.618, 19.503], [5.917, 7.95, 18.505], [10.138, 4.146, 22.196], [6.923, 9.725, 18.96], [8.729, 5.899, 21.704], [8.767, 7.65, 23.657], [3.482, 5.894, 21.704], [2.224, 9.401, 23.285], [3.48, 2.401, 21.709], [4.887, 4.143, 22.195], [4.535, 9.485, 18.026], [6.003, 5.892, 21.905], [0.094, 3.417, 16.07], [4.535, 7.707, 20.047], [8.383, 10.254, 14.964], [1.345, 3.164, 14.485], [9.878, 2.373, 17.779], [6.126, 9.387, 14.968], [4.154, 9.913, 14.825], [2.874, 3.919, 15.188], [1.954, 7.282, 12.554], [2.054, 1.977, 17.716], [3.152, 0.508, 16.339], [8.961, 7.521, 14.947], [6.782, 1.681, 14.312], [5.774, 0.655, 18.486], [1.311, 6.326, 17.202], [5.707, 2.294, 15.619], [10.316, 9.007, 15.691], [5.996, 3.929, 16.408], [7.244, 5.575, 14.759], [3.901, 2.392, 15.278], [9.066, 5.881, 12.838], [10.459, 3.374, 12.55], [4.839, 4.119, 20.078], [9.73, 9.552, 17.842], [7.258, 7.688, 12.233]]}, "run_times": ["melt and quench of 2 cells with the learned potential PET-MAD, 64 runs (166 atoms): 2,570 to 5,156 s each on 4 vCPUs (AMD EPYC, Intel Xeon).", "r²SCAN relaxation, 128 runs (166 atoms): 388 to 4,850 s each on 16 vCPUs (AMD EPYC, Intel Xeon).", "HSE06 single point, 4 runs (166 atoms): 879 to 1,239 s each on 16 vCPUs (AMD EPYC, Intel Xeon)."]}